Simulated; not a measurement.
{"formula": "Co2RhGa3", "space_group": "P4/mmm", "property": "magnetic moments under pressure", "method": {"name": "r²SCAN, from cells of slightly less and more volume with the shape and atoms relaxed, at 0 K", "program": "dft", "known_error": "In our tests of r²SCAN on three strongly magnetic metals, the net moment's fall with pressure was within 12% of the measured one in two of them, but three times too small in YFe₂, and in 29 crystals whose d ln m/d ln V was 1 or more, another meta-GGA found no magnetic order in half, and typically differed by a factor of two in the rest."}, "notes": ["The remaining notes are on the crystal's structure and ground state.", "r²SCAN puts the magnetic metals Cr, Fe and Co too low in energy beside many of their compounds, so one that has been made can seem unstable, most of all where that element is among its competing phases.", "r²SCAN can give a metal moments that are too large, or that the real one lacks, and can choose the wrong order."], "structure": {"cell": {"a": 2.934, "c": 8.57}, "sites": [["Co", "2g", 0, 0, 0.3392], ["Rh", "1a", 0, 0, 0], ["Ga", "1d", 0.5, 0.5, 0.5], ["Ga", "2h", 0.5, 0.5, 0.1805]], "relaxed_in": "r²SCAN", "starting_structure": "a calculated one from the Alexandria database"}, "values": {"log_moment_slope_with_log_volume": 2.48, "hydrostatic_bulk_modulus_GPa": 192}, "ground_state": {"method": "r²SCAN", "program": "dft", "energy_above_hull_meV_per_atom": 5, "magnetic_order": "antiferromagnetic"}, "notes_on_the_results": {"notes": ["With 2% less and more volume (steps of 0.02 in ln V), and the shape and atoms relaxed, in the same magnetic order, the pressure changes by +4.04 and −3.65 GPa, which is a bulk modulus of 192 GPa. Each 1% of volume changes a by 0.36% and c by 0.28%.", "The integral of the spin density's size, which is 0.30 μB per atom, changes by −4.77% when squeezed and by +5.16% when stretched, so d ln m/d ln V is 2.48."]}, "run_times": {"this_property": ["r²SCAN relaxation in a fixed cell, 5 runs (6 atoms, 1,152 k-points, spin-polarised): from 12 s (1 step) to 20 s (3 steps) on 16 vCPUs (AMD EPYC), summing to 76 s."]}}